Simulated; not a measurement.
{"film": "amorphous LaAlO₃", "guest": "Cd", "method": "Plane-wave PAW DFT in our DFT code, at Γ, in fixed periodic cells with one added atom of the guest. Many starts were proposed by a learned potential, and r²SCAN found every structure here, with a cutoff of 330 eV, coarse grids and a held total spin. Energies are single points at those structures, with a free spin and the program's search for lower electronic states, in r²SCAN, r²SCAN+rVV10 and PBEsol at 570 eV, and in HSE06 and DD-PBE0 at 510 eV. (The cutoffs are smooth, and the program's warnings quote their upper ends, 10% higher.) Another method may prefer another site, spin or path than r²SCAN's. DD-PBE0 is PBE0 with 1/ε∞ of exact exchange, here 0.29. A full shell with a wide gap was tested for a magnetic state only in r²SCAN. There is no spin–orbit coupling, and no thermal or zero-point term. A cell's highest filled and lowest empty Kohn–Sham levels are given where they lie at the guest, shifted for its images, which can put them outside the gap.", "cells": "The film is modelled by 6 periodic cells, with no surface, which were chosen from 8 for a low energy and a wide gap. First the learned potential PET-MAD-S 1.6 quenched them from the melt at a median rate of about 60 K/ps, with springs to keep hot anions from pairing. r²SCAN, in an earlier build of our DFT code, then aged each by keeping whichever of over 100 local disturbances lowered it, and r²SCAN+rVV10 relaxed it to zero stress. This record uses 2 of them.", "check_against_measurements": "We found no measured energy of solution or charge level to check these against. Ten ions' bonds in silica, two silicate glasses and As₂Se₃ were a mean of 3.7% from those in X-ray absorption, and mostly too long, which missed our mark of 3%. The measured ions have compensating charges nearby, which these lack, and six are in a glass of another composition.", "known_errors": "Cells scatter by a median 0.14 eV, and in 10 trials another seed's first search moved the stablest energy by a mean of 0.15 eV (each about 6% of a typical one), and at worst by 0.65 eV. In cells four times as large, 9 energies at charge +1 moved by a mean of 0.02 eV (about 1%), 16 at +2 by 0.10 eV (2%), and 10 at higher charges by 0.25 eV (5%), and at worst by 0.53 eV. About a tenth of charged sites have a potential that is centred away from the guest, and can be further off. VASP's r²SCAN, at the same structures, differed from 21 energies of solution by a mean of 0.04 eV (1.5%). A search twice as hard found a site over 0.1 eV lower for 16 of 81 charges, and ended that much higher for 3. Real films have rarer and deeper sites, and other defects, than a few small cells do, and their density may differ.", "film_alone": {"atoms_in_a_cell": {"Al": 21, "La": 21, "O": 63}, "density_g_per_cm3": 4.99, "r²SCAN_permittivity_at_Γ_as_a_median_of_three_cells": {"static": 16.14, "optical": 3.48}, "gap_at_Γ_eV": {"r²SCAN": 4.15, "r²SCAN+rVV10": 4.06, "PBEsol": 3.61, "HSE06": 5.2, "DD-PBE0": 6.3}}, "definitions": "An energy of solution is that of moving one atom from its own crystal (hcp Cd, relaxed in each semilocal method on a dense mesh), or from the vacuum, to the lowest site found in a cell. Any electrons go to or from the middle of that method's gap. A real contact sets another Fermi level, and each eV higher adds the charge × 1 eV, so a negative energy needn't mean that the metal dissolves. A charge is the whole cell's, and needn't be the guest's oxidation state. Its images are corrected by Kumagai and Oba's scheme. Charges from 0 to +2 were tried. A learned potential relaxed over 100 starts in a cell, in its voids and its bonds, and at each charge r²SCAN relaxed the lowest few and some others. In cell 1 r²SCAN also started from low sites found there for In, Pt and Cu. In cell 2 r²SCAN also started from low sites found there for Mn, W and Sn. The guest replaces no atom, so a slow reaction with the film could end lower. A charge has values only if r²SCAN leaves no loose electron, hole or spin in the film in at least half of the cells, though the film's own bonds may take up or give a pair of electrons. A level under 0 or over the gap lies in a band. Two of the film's atoms count as bonded up to 0.33 Å over their covalent radii's sum, unless both are Si, Ge, B or P and they share two or more N, O or C neighbours. A bond is listed as broken or made only if their distance also changes by over 0.5 Å, and a metal's contacts with metals, Si or Ge aren't listed.", "stablest_charge_at_mid-gap": {"r²SCAN": "+2", "r²SCAN+rVV10": "+2", "PBEsol": "+2", "HSE06": "+2", "DD-PBE0": "+2"}, "its_mean_energy_of_solution_eV": {"from_its_crystal": {"r²SCAN": 0.38, "r²SCAN+rVV10": 0.13, "PBEsol": 0.44}, "from_the_free_atom": {"r²SCAN": -0.69, "r²SCAN+rVV10": -1.2, "PBEsol": -0.76, "HSE06": -0.56, "DD-PBE0": -0.8}}, "mean_charge_levels_over_the_valence_edge_eV": {"r²SCAN": {"+2/0": 2.79}, "r²SCAN+rVV10": {"+2/0": 2.77}, "PBEsol": {"+2/0": 2.43}, "HSE06": {"+2/0": 3.49}, "DD-PBE0": {"+2/0": 4.14}}, "methods_agree_on": {"the_stablest_charge": true, "the_sign_from_its_crystal": true, "the_sign_from_the_free_atom": true}, "by_charge": {"0": {"mean_from_its_crystal_eV": {"r²SCAN": 1.8, "r²SCAN+rVV10": 1.61, "PBEsol": 1.68}, "mean_from_the_free_atom_eV": {"r²SCAN": 0.73, "r²SCAN+rVV10": 0.28, "PBEsol": 0.48, "HSE06": 1.22, "DD-PBE0": 1.17}, "r²SCAN_lowest_sites": {"cell 1": {"from_its_crystal_eV": 1.8, "film's_bonds_changed": {"broken": {"Al–O": 1, "La–O": 9}, "made": {"La–O": 14}}, "neighbours_Å": "O 2.26, La 3.21, La 3.35", "guest's_Bader_charge_e": 0.18, "cell's_moment_μB": 0, "highest_filled_level": {"over_the_film's_valence_edge_eV": 2.08, "share_on_the_guest": 0.45}, "atoms_within_3.6_Å_of_the_guest_xyz": "O -1.05 -1.66 -1.12; O -0.12 -0.29 2.71; O -1.42 1.28 -2.13; O 1.64 -2.22 1.05; Al 1.34 -1.22 2.45; O -1.38 2.24 1.61; La 0.79 2.26 2.13; O 0.55 2.97 -1.16; O 1.65 1.20 -2.54; Al 0.09 2.03 -2.59; O -3.29 0.16 0.09; La 0.48 -1.37 -2.97; La 3.30 -0.55 -0.03; O 2.55 0.04 2.23; O 2.59 -1.44 -1.91; O 2.80 2.22 0.30"}, "cell 2": {"from_its_crystal_eV": 1.81, "film's_bonds_changed": {"broken": {"La–O": 7}, "made": {"La–O": 6}}, "neighbours_Å": "O 2.46, La 3.33, La 3.38, La 3.43", "guest's_Bader_charge_e": 0.14, "cell's_moment_μB": 0, "highest_filled_level": {"over_the_film's_valence_edge_eV": 1.45, "share_on_the_guest": 0.49}, "lowest_empty_level": {"over_the_film's_valence_edge_eV": 4.19, "share_on_the_guest": 0.29}, "atoms_within_3.6_Å_of_the_guest_xyz": "O 2.09 0.28 -1.27; O -0.21 -1.45 2.53; O 2.21 0.30 2.00; O -2.49 1.91 -0.15; Al 1.47 -1.12 2.73; O 1.28 -2.57 -1.64; La -0.73 3.24 -0.14; Al 2.53 -1.37 -1.74; La 0.23 -3.33 0.56; La -3.30 -0.39 -0.85; O -1.96 -0.15 -2.88; O -0.51 2.35 -2.53"}}}, "+1": {"mean_from_its_crystal_eV": {"r²SCAN": 1.34, "r²SCAN+rVV10": 1.12, "PBEsol": 1.31}, "mean_from_the_free_atom_eV": {"r²SCAN": 0.27, "r²SCAN+rVV10": -0.21, "PBEsol": 0.11, "HSE06": 0.56, "DD-PBE0": 0.42}, "r²SCAN_lowest_sites": {"cell 1": {"from_its_crystal_eV": 1.25, "charge_correction_in_that_eV": 0.02, "film's_bonds_changed": {"broken": {"Al–O": 1, "La–O": 8}, "made": {"La–O": 12}}, "neighbours_Å": "O 2.20, O 2.31, O 2.56, O 2.64", "guest's_Bader_charge_e": 0.73, "cell's_moment_μB": 1.0, "guest's_Hirshfeld_moment_μB": 0.38, "highest_filled_level": {"over_the_film's_valence_edge_eV": 2.12, "share_on_the_guest": 0.41}, "lowest_empty_level": {"over_the_film's_valence_edge_eV": 3.23, "share_on_the_guest": 0.37}, "atoms_within_3.6_Å_of_the_guest_xyz": "O -0.54 -1.73 -1.24; O 0.17 -0.58 2.22; O -0.85 2.07 1.24; O -0.91 1.17 -2.19; O -2.77 0.01 -0.09; Al 1.75 -1.32 2.19; O 2.17 -2.27 0.81; La 1.31 2.41 1.79; O 1.10 2.87 -1.24; Al 0.58 1.94 -2.67; La -2.15 2.63 -0.52; O 2.88 0.04 2.04; Al -1.42 -3.16 -0.75; La -2.47 -0.62 -2.47; O 2.11 1.06 -2.65; La 0.98 -1.40 -3.12; La -2.00 -1.44 2.57"}, "cell 2": {"from_its_crystal_eV": 1.44, "charge_correction_in_that_eV": 0.05, "film's_bonds_changed": {"broken": {"Al–O": 2, "La–O": 5}, "made": {"Al–O": 3, "La–O": 2}}, "neighbours_Å": "O 2.23, O 2.38, O 2.58, O 2.64", "guest's_Bader_charge_e": 0.72, "cell's_moment_μB": 1.0, "guest's_Hirshfeld_moment_μB": 0.35, "highest_filled_level": {"over_the_film's_valence_edge_eV": 2.07, "share_on_the_guest": 0.39}, "lowest_empty_level": {"over_the_film's_valence_edge_eV": 3.09, "share_on_the_guest": 0.36}, "atoms_within_3.6_Å_of_the_guest_xyz": "O -1.90 -0.63 -0.97; O 1.36 0.85 1.75; O -1.80 1.85 -0.16; O 0.41 -1.82 1.87; O 1.83 1.82 -0.95; Al 1.79 -0.77 2.34; Al 2.38 1.82 0.68; Al -3.05 0.55 0.04; O -2.76 -0.54 1.51; O 0.13 0.04 -3.26; La -1.37 1.64 -2.53; La 1.63 -3.12 0.08; O 2.92 -1.52 1.25"}}}, "+2": {"mean_from_its_crystal_eV": {"r²SCAN": 0.38, "r²SCAN+rVV10": 0.13, "PBEsol": 0.44}, "mean_from_the_free_atom_eV": {"r²SCAN": -0.69, "r²SCAN+rVV10": -1.2, "PBEsol": -0.76, "HSE06": -0.56, "DD-PBE0": -0.8}, "r²SCAN_lowest_sites": {"cell 1": {"from_its_crystal_eV": 0.4, "charge_correction_in_that_eV": 0.23, "film's_bonds_changed": {"broken": {"Al–O": 1, "La–O": 8}, "made": {"La–O": 12}}, "neighbours_Å": "O 2.16, O 2.19, O 2.26, O 2.27, O 2.50", "guest's_Bader_charge_e": 1.24, "cell's_moment_μB": 0, "atoms_within_3.6_Å_of_the_guest_xyz": "O 0.08 -1.70 -1.34; O 0.65 -0.66 1.98; O -0.26 2.01 1.01; O -2.26 -0.02 -0.25; O -0.32 1.14 -2.20; La -1.67 2.72 -0.68; Al 2.27 -1.31 2.02; La -1.92 -0.60 -2.65; Al -0.82 -3.14 -0.90; La -1.46 -1.63 2.58; La 1.89 2.50 1.62; Al 1.14 1.94 -2.73; O 1.69 2.86 -1.31"}, "cell 2": {"from_its_crystal_eV": 0.37, "charge_correction_in_that_eV": 0.29, "film's_bonds_changed": {"broken": {"Al–O": 4, "La–O": 11}, "made": {"Al–O": 5, "La–O": 16}}, "neighbours_Å": "O 2.09, O 2.14, O 2.15, O 2.24", "guest's_Bader_charge_e": 1.25, "cell's_moment_μB": 0, "atoms_within_3.6_Å_of_the_guest_xyz": "O -2.04 0.02 -0.48; O 0.89 -0.54 1.87; O 1.68 -0.23 -1.32; O 1.07 1.96 0.19; Al 2.81 -1.36 -0.67; Al 1.33 -2.22 1.90; O -1.06 2.73 1.58; O 2.12 -2.60 0.35; La -0.42 0.79 3.31; Al 0.24 3.41 0.58; La 1.75 2.16 -2.16; Al -3.35 -1.10 -0.09; La -2.02 0.00 -2.94"}}}}, "run_times": ["the guest's starting places, by geometry alone, 2 runs: 6 s each on 4 vCPUs (AMD EPYC 9755).", "relaxations with a learned potential, and not DFT, 12 runs (106 atoms): 6 to 17 s each on one shared H100.", "relaxations at each charge, in r²SCAN at the searches' cutoff, in our DFT code, 2 runs (106 atoms): 56 to 72 s each on one H100.", "relaxations at each charge, in r²SCAN at the searches' cutoff, in our DFT code, 8 runs (106 atoms): 227 to 866 s each on 4 vCPUs (AMD EPYC 9755).", "relaxations of the film with the guest taken out, in r²SCAN at the searches' cutoff, in our DFT code, 6 runs (105 atoms): 279 to 696 s each on 4 vCPUs (AMD EPYC 9755).", "single points in r²SCAN, with the search for lower states, in our DFT code, 6 runs (105 atoms): 68 to 226 s each on 8 vCPUs (AMD EPYC 9755).", "single points in r²SCAN, then r²SCAN+rVV10, then PBEsol, with the search for lower states, in our DFT code, 8 runs (105 to 106 atoms): 85 to 322 s each on 8 vCPUs (AMD EPYC, AMD EPYC 9755, Intel Xeon).", "single points in HSE06, then DD-PBE0, with the search for lower states, in our DFT code, 2 runs (105 atoms): 16 to 19 s each on one H200.", "single points in HSE06, then DD-PBE0, with the search for lower states, in our DFT code, 6 runs (106 atoms): 16 to 27 s each on one H100.", "the free atom in r²SCAN, in our DFT code (1 atoms): 21 s on 8 vCPUs (AMD EPYC).", "the free atom in r²SCAN+rVV10, in our DFT code (1 atoms): 33 s on 8 vCPUs (AMD EPYC).", "the free atom in PBEsol, in our DFT code (1 atoms): 8 s on 8 vCPUs (AMD EPYC).", "the free atom in HSE06, in our DFT code (1 atoms): 29 s on 8 vCPUs (AMD EPYC).", "the free atom in DD-PBE0, in our DFT code (1 atoms): 69 s on 8 vCPUs (AMD EPYC 9755).", "the guest's own crystal, relaxed in r²SCAN, in our DFT code (2 atoms): 21 s on 8 vCPUs (AMD EPYC).", "the guest's own crystal, relaxed in r²SCAN+rVV10, in our DFT code (2 atoms): 26 s on 8 vCPUs (AMD EPYC).", "the guest's own crystal, relaxed in PBEsol, in our DFT code (2 atoms): 16 s on 8 vCPUs (AMD EPYC)."]}